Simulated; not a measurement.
{"formula": "InGaBr3", "space_group": "P2_1/c", "property": "relaxed structure and formation energy", "method": {"name": "r²SCAN+rVV10", "program": "dft", "known_error": "On compounds with a large volume per atom in our tests, it missed measured formation enthalpies by 0.06 eV per atom and volumes by 1.7% on average. Its competing phases and elements may have used any of our builds. Put on one zero, their energies agreed within 0.13 meV per atom in nine of ten, but about one magnetic run in fifty ended in another state."}, "notes": ["A learned potential took the relaxation's first steps, and DFT finished it. No distortion of lower symmetry was looked for, except any that an order of spins or orbitals brings, so the crystal may be unstable against one.", "The hull is built from a list of measured and predicted phases of these elements, in the same method. Most of those were relaxed by a learned potential and then loosely by DFT, which in a few left the potential's cell as it was.", "A label such as Br1 counts that element's sites, in the structure's order.", "The formation energy is relative to fcc In, α-Ga and solid Br₂.", "Our list of phases has no other structure of this formula, so none was compared.", "The gap of a halide in r²SCAN+rVV10 is typically 25 to 35% too narrow, by our tests."], "values": {"formation_energy_eV_per_atom": -0.829, "energy_above_hull_meV_per_atom": 0, "cohesive_energy_eV_per_atom": 2.85, "band_gap_eV": 3.1, "gap_is_direct": false, "least_direct_gap_eV": 3.19, "density_g_per_cm3": 4.36, "volume_Å3_per_atom": 32.34, "magnetic_order": "none", "dimensions_of_bonding": 3, "is_polar": false, "nearest_neighbours_Å": {"Ga–Br": 2.38, "Ga–Ga": 2.38, "In–Br": 3.2}, "neighbours": {"In": "8 Br at 3.20 to 3.63 Å [1 more Br at 4.27 Å]", "Ga": "1 Ga at 2.38 Å and 3 Br (1 at 2.38, 1 at 2.39 and 1 at 2.41 Å) [GaBr₃, with angles of 104, 108 and 110°]", "Br1": "1 Ga at 2.41 Å and 3 In (1 at 3.29, 1 at 3.37 and 1 at 3.52 Å)", "Br2": "1 Ga at 2.38 Å and 3 In (1 at 3.36, 1 at 3.61 and 1 at 3.63 Å)", "Br3": "1 Ga at 2.39 Å and 2 In at 3.20 and 3.54 Å"}, "lowest_mixture_of_other_formulas": [{"formula": "InGaBr4", "space_group": "P2/c", "share_of_atoms": 0.758, "formation_energy_eV_per_atom": -0.9, "structure_is_from": "the Materials Project"}, {"formula": "In7Br9", "space_group": "Pa-3", "share_of_atoms": 0.168, "formation_energy_eV_per_atom": -0.812, "structure_is_from": "the Materials Project"}, {"formula": "Ga", "share_of_atoms": 0.074}], "energy_above_that_mixture_meV_per_atom": -11}, "structure": {"cell": {"a": 7.148, "b": 8.701, "c": 12.293, "beta": 122.23}, "sites": [["In", "4e", 0.1989, 0.1287, 0.2481], ["Ga", "4e", 0.1351, 0.5959, 0.0608], ["Br", "4e", 0.0483, 0.1784, 0.9269], ["Br", "4e", 0.331, 0.6881, 0.9665], ["Br", "4e", 0.3989, 0.507, 0.2731]], "relaxed_in": "r²SCAN+rVV10", "before_relaxation": {"source": "a calculated one from the Open Quantum Materials Database", "space_group": "P2_1/c", "cell": {"a": 7.723, "b": 8.81, "c": 12.852, "beta": 122.93}, "sites": [["In", "4e", 0.2373, 0.1278, 0.2635], ["Ga", "4e", 0.1288, 0.5959, 0.0616], ["Br", "4e", 0.0349, 0.182, 0.9165], ["Br", "4e", 0.3121, 0.6859, 0.9692], ["Br", "4e", 0.3932, 0.5077, 0.2669]]}}, "notes_on_the_results": {"notes": ["Through its 8 Br, In shares edges with 4 In and 2 Ga, and corners with 6 In and 4 Ga. Through its 3 Br, Ga shares edges with 2 In, and corners with 4 In.", "No moments survive from a start with parallel spins.", "The band gap is indirect, from a point near k = (0.21, 0.42, −0.31) to a point near k = (0.5, 0.38, 0). The least direct gap lies at a point near k = (0.5, 0.42, 0). Here k is in the reciprocal axes of the conventional cell."]}, "run_times": {"relaxation_and_ground_state": ["The learned potential PET-MAD, first guess at the structure, which DFT may not use (20 atoms): 17 s on 4 vCPUs (AMD EPYC).", "r²SCAN+rVV10 single point (20 atoms, 18 k-points, spin-polarised): 15 s on 4 vCPUs (Intel Xeon 6975P-C).", "r²SCAN+rVV10 relaxation (20 atoms, 18 k-points, 11 steps): 45 s on 4 vCPUs (Intel Xeon 6975P-C).", "r²SCAN+rVV10 relaxation (20 atoms, 72 k-points, 2 steps): 3 s on one H100 GPU.", "r²SCAN+rVV10 single point with band energies (20 atoms, 16 k-points, bands at 45 k-points): 22 s on 4 vCPUs (Intel Xeon 6975P-C).", "r²SCAN+rVV10 single point with band energies, 2 runs (20 atoms, 16 k-points): 7 s (bands at 17 k-points) and 11 s (bands at 31 k-points) on 16 vCPUs (AMD EPYC).", "r²SCAN+rVV10 single point with band energies (20 atoms, 16 k-points, bands at 54 k-points): 3 s on one H100 GPU.", "Together these used 11 vCPU-minutes and 6 s of an H100."]}}